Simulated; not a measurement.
{"formula": "CaGa2Br4", "space_group": "C2/m", "property": "Bader charges", "method": {"name": "r²SCAN+rVV10, with Bader's analysis of the density", "program": "our DFT code", "known_error": "In our tests on over 100 crystals, our DFT code's and VASP's mean charges of an element differed by 0.01 e in the median, and by about 0.3 e at most, in perchlorates, where our DFT code's match a calculation with all the electrons."}, "notes": ["Sites are numbered by element in the order of the structure's list, and are given only where an element's atoms differ by 0.05 e or more.", "A Bader charge is not an oxidation state: in a salt it's usually smaller, and in an alloy it also counts how the atoms share the space.", "Our own script averages the atoms' charges, and gives any maximum of the density on a bond between two like atoms of a non-metal or metalloid to those atoms.", "The remaining notes are on the crystal's structure and ground state.", "The gap of a halide in r²SCAN+rVV10 is typically 25 to 35% too narrow, by our tests."], "caution": "The crystal's structure or ground state is in some doubt; see the notes after the results.", "structure": {"cell": {"a": 12.134, "b": 4.252, "c": 9.62, "beta": 123.83}, "sites": [["Ca", "2a", 0, 0, 0], ["Ga", "4i", 0.3506, 0, 0.3991], ["Br", "4i", 0.0912, 0, 0.3532], ["Br", "4i", 0.3094, 0, -0.1051]], "relaxed_in": "r²SCAN+rVV10", "starting_structure": "a calculated one from the Alexandria database"}, "values": {"mean_charges_e": {"Ca": 1.56, "Ga": 0.65, "Br": -0.72}, "charges_of_unlike_sites_e": {"Br1": -0.68, "Br2": -0.75}, "mean_basin_volumes_Å3": {"Ca": 13.8, "Ga": 23.0, "Br": 36.6}}, "ground_state": {"method": "r²SCAN+rVV10", "program": "our DFT code", "energy_above_hull_meV_per_atom": 103, "magnetic_order": "none"}, "notes_on_the_results": {"notes": ["The remaining notes are on the crystal's structure and ground state.", "The crystal's relaxation moved far from the starting structure."]}, "run_times": {"this_property": ["Our DFT code, r²SCAN+rVV10 single point with Bader charges (7 atoms, 200 k-points): 30 s on 4 vCPUs (Intel Xeon)."]}}